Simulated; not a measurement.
{"formula": "Sr3Au8Ga3", "space_group": "C2/m", "property": "electric field gradients and quadrupole couplings", "method": {"name": "r²SCAN", "program": "dft", "known_error": "These runs use's own PAW data, which differ from the ground state's."}, "notes": ["The gradients are for atoms at rest. Vzz is the tensor's principal value of largest size. A coupling is the size of eQVzz/h, for the isotope's tabulated quadrupole moment Q (Stone, IAEA, INDC(NDS)-0833, 2021). A site's number counts its element's sites in the structure's order.", "Spin–orbit coupling is left out, which can move the gradients at and beside Au. In our tests it moved some heavy elements' by next to nothing, and Bi's in Bi₂Se₃ by over half."], "caution": "Some of these results are doubtful; see the notes after them.", "structure": {"cell": {"a": 16.811, "b": 4.596, "c": 9.197, "beta": 121.48}, "sites": [["Sr", "2a", 0, 0, 0], ["Sr", "4i", 0.2936, 0, 0.3304], ["Au", "4i", 0.1134, 0, 0.3931], ["Au", "4i", 0.1403, 0, 0.8452], ["Au", "4i", 0.3567, 0, 0.7492], ["Au", "4i", 0.4849, 0, 0.307], ["Ga", "2c", 0, 0, 0.5], ["Ga", "4i", 0.3256, 0, 0.9929]], "relaxed_in": "r²SCAN", "starting_structure": "a calculated one from the Alexandria database"}, "values": {"sites": {"Sr1": {"Vzz_1e21_V_per_m2": -4.62, "asymmetry": 0.13, "isotope": "87Sr", "quadrupole_coupling_size_MHz": 34.1, "highest_NQR_line_MHz": 5.67}, "Sr2": {"Vzz_1e21_V_per_m2": 1.62, "asymmetry": 0.44, "isotope": "87Sr", "quadrupole_coupling_size_MHz": 12.0, "highest_NQR_line_MHz": 1.96}, "Au1": {"Vzz_1e21_V_per_m2": 26.5, "asymmetry": 0.36, "Vzz_axis": "at 86° to its shortest bond (to Ga)", "isotope": "197Au", "quadrupole_coupling_size_MHz": 350, "highest_NQR_line_MHz": 179}, "Au2": {"Vzz_1e21_V_per_m2": 23.3, "asymmetry": 0.6, "Vzz_axis": "at 71° to its shortest bond (to Ga)", "isotope": "197Au", "quadrupole_coupling_size_MHz": 308, "highest_NQR_line_MHz": 163}, "Au3": {"Vzz_1e21_V_per_m2": 29.8, "asymmetry": 0.62, "Vzz_axis": "at 80° to its shortest bond (to Ga)", "isotope": "197Au", "quadrupole_coupling_size_MHz": 394, "highest_NQR_line_MHz": 209}, "Au4": {"Vzz_1e21_V_per_m2": 15.2, "asymmetry": 0.09, "Vzz_axis": "along c", "isotope": "197Au", "quadrupole_coupling_size_MHz": 201, "highest_NQR_line_MHz": 101}, "Ga1": {"Vzz_1e21_V_per_m2": -3.71, "asymmetry": 0.1, "isotope": "69Ga", "quadrupole_coupling_size_MHz": 15.3, "highest_NQR_line_MHz": 7.68}, "Ga2": {"Vzz_1e21_V_per_m2": -4.45, "asymmetry": 0.59, "isotope": "69Ga", "quadrupole_coupling_size_MHz": 18.4, "highest_NQR_line_MHz": 9.71}}}, "ground_state": {"method": "r²SCAN", "program": "dft", "energy_above_hull_meV_per_atom": 24, "magnetic_order": "none"}, "notes_on_the_results": {"notes": ["By Löwdin's projections in the DFT code, Au1's d orbitals hold 9.68 electrons, and dxy + dx²−y² − (dxz + dyz)/2 − dz² is −0.04, with z along the axis of Vzz; Au2's d orbitals hold 9.62 electrons, and dxy + dx²−y² − (dxz + dyz)/2 − dz² is −0.05, with z along the axis of Vzz; Au3's d orbitals hold 9.68 electrons, and dxy + dx²−y² − (dxz + dyz)/2 − dz² is −0.04, with z along the axis of Vzz. These counts move charge from anions to cations, so they compare only between sites with like neighbours, and to about 0.03 electron. A positive imbalance makes Vzz more positive, but uneven p orbitals, which aren't counted, often outweigh it.", "The gradient at Au1, Au2, Au3 and Au4 is less sure than the known error says. Those of linear gold(I) were 11 to 38% too small, and those of square-planar gold(III) up to 1.9 mm/s off, most of all where the measured one is near zero.", "At Sr1, Sr2, Ga1 and Ga2, a coarser mesh of k-points may change the gradient by up to a quarter, or by 0.04 × 10²¹ V/m² where it is small."]}, "run_times": {"this_property": ["r²SCAN single point with electric field gradients (14 atoms, 675 k-points): 64 s on 16 vCPUs (Intel Xeon).", "r²SCAN single point with electric field gradients on a coarser k-mesh as a check (14 atoms, 324 k-points): 99 s on 4 vCPUs (Intel Xeon).", "r²SCAN single point (14 atoms, 324 k-points): 19 s on 16 vCPUs (AMD EPYC).", "Together these used 29 vCPU-minutes."]}}